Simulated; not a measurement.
{"material": "amorphous As₁₀Sb₉Se₈₁", "family": "chalcogenide glasses", "design": {"Ge": 0, "As": 10, "Sb": 9, "Si": 0, "Ga": 0, "chalcogens": {"Se": 100}}, "nominal_atomic_percent": {"As": 10, "Sb": 9, "Se": 81.0}, "method": "Two learned potentials were used, both NEPs fitted to r²SCAN-D3. The second is the first, fitted further with 1,739 structures of Sb with S, Se or Te. The first cooled 16 melts of about 400 atoms from 1400 K at 0.5 K/ps in LAMMPS. The second cooled 16 melts of about 400 atoms from 1400 K at 0.5 K/ps in LAMMPS. The melts were cooled under 0.1 GPa, which was then released. The density and the number density are the first potential's, at 300 K, over the 16 of its glasses that stayed amorphous. The neighbours are the second's, at 300 K, over the 16 of its own that stayed amorphous, and its density is given apart, as that hasn't been compared with measurements. The mean coordination counts an atom's neighbours, which lie within 1.18 times the sum of the covalent radii. The neighbours are counted in the same way. The rest are means over small cells of about 81 atoms, which the second potential quenched faster, at its own density. r²SCAN-D3 in the DFT code relaxed the atoms without spin, with the volume held, and HSE06 was run on the result. A gap lies between a cell's highest filled and lowest empty levels at Γ. The gap without tail states leaves about four orbitals per hundred atoms out of each band. The formation energy is from the elements' crystals, with no correction. The quench is many orders of magnitude faster than any real melt's, and the glass has no hydrogen or pores, so a deposited film may be denser or lighter. This composition may crystallise or unmix when it is really melted. The potentials' structures are approximate, which can leave the gaps a little too narrow, and the second's haven't been compared with measurements. No glass with Sb and without Ge was compared with measurements. In such selenides the first potential has given Sb four Se at 2.72 Å, where measured Ge–Ga–Sb–Se glasses have three at 2.58 Å, so its network, and with it the density, may be an artefact.", "check_against_measurements": {"summary": "This method's density was compared with 44 bulk chalcogenide glasses. It was 5% low on average and 12% low at worst, and a change between any two was off by 4.4% (root mean square). Between like glasses of one series it did no better than keeping the volume of an atom constant. The error follows the composition, for a reason that is unchecked. Ge–As–Se glasses with at most 25% Ge and at least 60% Se were 6 to 10% too light and GeS₂ 12%, while selenides with 33 to 40% Ge were within 2%, glasses with Ga within about 3%, and tellurides 0 to 5% too light. The number density is the same quantity over the known mean mass, so it has the same errors. No deposited film was compared, and nor was any gap, formation energy or coordination number.", "properties": {"density": {"bar": "met", "least_change_taken_as_resolved": "13%"}, "number density": {"bar": "met", "least_change_taken_as_resolved": "13%"}}}, "density_g_per_cm3": {"mean": 4.419, "standard_error": 0.007}, "atoms_per_nm3": {"mean": 32.287, "standard_error": 0.05}, "mean_coordination": {"mean": 2.207, "standard_error": 0.002}, "formation_energy_ev_per_atom": {"mean": 0.002, "standard_error": 0.004}, "r2scan_gap_ev": null, "r2scan_gap_without_tail_states_ev": {"mean": 1.614, "standard_error": 0.032}, "hse06_gap_ev": null, "hse06_gap_without_tail_states_ev": {"mean": 2.153, "standard_error": 0.045}, "each_glass_density_g_per_cm3": [4.411, 4.458, 4.429, 4.374, 4.408, 4.475, 4.396, 4.448, 4.377, 4.436, 4.423, 4.408, 4.425, 4.403, 4.422, 4.405], "neighbours": {"As": {"As": {"number": 0.05, "distance_angstrom": 2.537}, "Sb": {"number": 0.005, "distance_angstrom": 2.903}, "Se": {"number": 2.955, "distance_angstrom": 2.437}}, "Sb": {"As": {"number": 0.005, "distance_angstrom": 2.903}, "Se": {"number": 3.101, "distance_angstrom": 2.655}}, "Se": {"As": {"number": 0.365, "distance_angstrom": 2.437}, "Sb": {"number": 0.345, "distance_angstrom": 2.655}, "Se": {"number": 1.299, "distance_angstrom": 2.362}}}, "small_cells": {"asked": 6, "relaxed": 6, "with_hse06": 6, "whose_relaxation_ended_early": 0, "with_crystalline_order": 0}, "second_potentials_density_g_per_cm3": {"mean": 4.376, "standard_error": 0.005}, "notes_on_the_results": {"why_null": "Values of r2scan_gap_ev and hse06_gap_ev that aren't known to be sound are left out."}, "run_times": ["the first learned potential's quench at 0.5 K/ps in LAMMPS, 4 melts to a run, 4 runs (400 atoms): 5,677 to 6,202 s each on 4 vCPUs (AMD EPYC).", "the second learned potential's quench at 0.5 K/ps in LAMMPS, 16 melts to a run: 6,917 s on 16 vCPUs (AMD EPYC).", "the second learned potential's quench of small cells in LAMMPS, 6 cells to a run: 136 s on 8 vCPUs (AMD EPYC).", "r²SCAN-D3 relaxation of the atoms in the DFT code, 6 cells to a run: 318 s on 16 vCPUs (AMD EPYC).", "HSE06 single point, 6 cells to a run: 268 s on 16 vCPUs (Intel Xeon).", "r²SCAN-D3 single point, 6 cells to a run: 183 s on 16 vCPUs (Intel Xeon)."]}